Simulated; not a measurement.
{"formula": "MnTiTeO6", "space_group": "P-31c", "property": "phonon spectrum", "method": {"name": "harmonic phonons by finite displacements in r²SCAN+U", "program": "The DFT code for the forces and phonopy 4.13 for the interpolation, with our own scripts for the force constants and sums", "known_error": "In our tests of r²SCAN on magnetic insulators, mostly with a U, the highest optical frequency at Γ, without any longitudinal shift, was typically 1% from the measured one and at worst 35% (17 crystals), and the entropy, which lacks the spins' part, up to 22% too low (4)."}, "notes": ["The force constants are from frozen waves at 4 distinct wavevectors, on a superlattice that is at least 10 Å across.", "The LO–TO splitting is from Born charges and ε∞ found by perturbation theory with PBEsol+U, on the crystal as relaxed in PBEsol+U, with a U of 3.9 eV on Mn, so the longitudinal modes and the highest frequency are less sure than the rest.", "The optical frequencies at Γ are without the shift of the longitudinal modes.", "The sums over the modes are given whether or not the crystal survives to each temperature, and leave out anharmonicity, thermal expansion and the spins' part.", "An instability between the calculated wavevectors could be missed, as could a weak one to a uniform strain.", "The Debye temperature is that of a Debye spectrum with the same mean frequency, and can lie far from the usual one, which rests on the sound waves.", "The dispersion's lines are in the reciprocal axes of the conventional cell, and run from Γ up to the wave that doubles the primitive cell. A point with * is interpolated, which is least sure for the lowest branches, and can make a real mode imaginary. At ζ = 0 the longitudinal modes have their shift for that direction.", "The values leave out spin–orbit coupling.", "The remaining notes are on the crystal's structure and ground state.", "In our tests on oxides of divalent Mn or Ni, the gap in r²SCAN with a U was mostly too narrow, by up to 1.8 eV.", "r²SCAN+U can choose the wrong magnetic order, or give one to a crystal that really has none."], "values": {"has_imaginary_modes": false, "highest_frequency_cm-1": 721, "optical_frequencies_at_gamma_cm-1": [77, 77, 111, 116, 143, 143, 143, 165, 165, 172, 211, 222, 222, 266, 266, 270, 300, 318, 318, 335, 335, 348, 367, 367, 368, 368, 376, 440, 440, 453, 453, 491, 491, 497, 497, 518, 537, 574, 574, 580, 580, 605, 645, 646, 655, 655, 664, 664, 676, 680, 711], "highest_longitudinal_frequency_at_gamma_cm-1": 721, "frequencies_at_zone_boundary_cm-1": {"A": [50, 50, 50, 50, 89, 89, 127, 127, 156, 156, 156, 156, 221, 221, 242, 242, 242, 242, 282, 282, 329, 329, 329, 329, 365, 365, 368, 368, 368, 368, 447, 447, 447, 447, 495, 495, 495, 495, 544, 544, 576, 576, 576, 576, 646, 646, 660, 660, 660, 660, 678, 678, 710, 710], "M": [82, 90, 100, 110, 116, 138, 138, 140, 143, 154, 164, 186, 197, 209, 226, 237, 248, 257, 268, 280, 300, 314, 315, 318, 322, 330, 363, 363, 392, 411, 448, 455, 482, 484, 492, 493, 520, 529, 555, 569, 596, 599, 607, 608, 609, 624, 650, 656, 664, 680, 683, 685, 695, 717], "L": [94, 94, 100, 100, 118, 118, 145, 145, 157, 157, 166, 166, 201, 201, 229, 229, 262, 262, 272, 272, 307, 307, 318, 318, 323, 323, 362, 362, 402, 402, 452, 452, 483, 483, 491, 491, 532, 532, 560, 560, 582, 582, 605, 605, 634, 634, 647, 647, 673, 673, 688, 688, 702, 702]}, "dispersion_cm-1": {"(ζ, 0, 0)": {"ζ = 0": [0, 0, 0, 77, 77, 111, 116, 143, 143, 143, 165, 172, 177, 211, 222, 222, 266, 266, 270, 300, 319, 335, 335, 348, 360, 367, 368, 368, 376, 380, 441, 453, 453, 479, 491, 491, 497, 518, 537, 571, 574, 574, 580, 605, 644, 645, 646, 655, 655, 664, 676, 680, 711, 721], "ζ = 1/4*": [57, 62, 85, 105, 115, 124, 132, 133, 147, 154, 159, 164, 176, 189, 225, 236, 249, 265, 270, 289, 317, 320, 325, 339, 345, 355, 367, 367, 386, 402, 440, 452, 468, 487, 487, 497, 519, 521, 534, 570, 584, 587, 591, 601, 628, 646, 654, 654, 660, 665, 683, 688, 693, 719], "ζ = 1/2": [82, 90, 100, 110, 116, 138, 138, 140, 143, 154, 164, 186, 197, 209, 226, 237, 248, 257, 268, 280, 300, 314, 315, 318, 322, 330, 363, 363, 392, 411, 448, 455, 482, 484, 492, 493, 520, 529, 555, 569, 596, 599, 607, 608, 609, 624, 650, 656, 664, 680, 683, 685, 695, 717]}, "(ζ, ζ, 0)": {"ζ = 0": [0, 0, 0, 77, 77, 111, 116, 143, 143, 143, 165, 172, 177, 211, 222, 222, 266, 266, 270, 300, 319, 335, 335, 348, 360, 367, 368, 368, 376, 380, 441, 453, 453, 479, 491, 491, 497, 518, 537, 571, 574, 574, 580, 605, 644, 645, 646, 655, 655, 664, 676, 680, 711, 721], "ζ = 1/3*": [102, 102, 122, 122, 128, 129, 132, 132, 150, 155, 172, 172, 205, 205, 221, 244, 244, 245, 274, 274, 302, 302, 327, 327, 333, 333, 347, 355, 396, 408, 454, 454, 460, 460, 513, 518, 518, 520, 568, 568, 600, 601, 601, 609, 611, 611, 648, 648, 683, 683, 685, 696, 696, 700], "ζ = 1/2": [82, 90, 100, 110, 116, 138, 138, 140, 143, 154, 164, 186, 197, 209, 226, 237, 248, 257, 268, 280, 300, 314, 315, 318, 322, 330, 363, 363, 392, 411, 448, 455, 482, 484, 492, 493, 520, 529, 555, 569, 596, 599, 607, 608, 609, 624, 650, 656, 664, 680, 683, 685, 695, 717]}, "(0, 0, ζ)": {"ζ = 0": [0, 0, 0, 77, 77, 111, 134, 143, 143, 143, 165, 165, 211, 219, 222, 222, 266, 266, 274, 300, 319, 319, 335, 335, 348, 367, 367, 368, 368, 376, 441, 441, 453, 453, 491, 491, 497, 497, 537, 551, 574, 574, 580, 580, 645, 646, 655, 655, 664, 664, 676, 680, 696, 711], "ζ = 1/4*": [26, 26, 48, 69, 69, 111, 132, 132, 147, 147, 163, 163, 216, 220, 228, 228, 258, 258, 276, 294, 322, 322, 333, 333, 354, 367, 367, 368, 368, 373, 442, 442, 451, 451, 493, 493, 497, 497, 539, 549, 574, 574, 578, 578, 646, 646, 657, 657, 663, 663, 677, 680, 702, 712], "ζ = 1/2": [50, 50, 50, 50, 89, 89, 127, 127, 156, 156, 156, 156, 221, 221, 242, 242, 242, 242, 282, 282, 329, 329, 329, 329, 365, 365, 368, 368, 368, 368, 447, 447, 447, 447, 495, 495, 495, 495, 544, 544, 576, 576, 576, 576, 646, 646, 660, 660, 660, 660, 678, 678, 710, 710]}}, "density_of_states": {"bin_width_cm-1": 40, "percent_of_modes": [0, 2, 8, 9, 6, 4, 7, 5, 8, 5, 2, 7, 6, 5, 7, 4, 9, 7, 0]}, "mean_frequency_cm-1": 388, "mean_frequency_by_element_cm-1": {"Mn": 157, "Ti": 309, "Te": 247, "O": 463}, "debye_temperature_of_the_mean_frequency_K": 744, "widest_gap_cm-1": 26, "branch_groups": [{"branches": 30, "range_cm-1": [0, 414], "kinetic_energy_percent": {"O": 48, "Mn": 20, "Te": 16, "Ti": 16}}, {"branches": 24, "range_cm-1": [440, 721], "kinetic_energy_percent": {"O": 90}}], "zero_point_energy_meV_per_atom": 72.1, "vibrational_free_energy_meV_per_atom": {"50 K": 72, "100 K": 71, "200 K": 63, "298 K": 48, "600 K": -32, "1000 K": -192}, "vibrational_entropy_J_per_K_mol_atoms": {"50 K": 1.0, "100 K": 4.0, "200 K": 11.1, "298 K": 17.6, "600 K": 32.2, "1000 K": 44.3}, "isochoric_heat_capacity_J_per_K_mol_atoms": {"50 K": 2.4, "100 K": 6.8, "200 K": 14.0, "298 K": 18.3, "600 K": 22.9, "1000 K": 24.2}, "isochoric_specific_heat_at_298_K_J_per_g_K": 0.504, "mean_on_site_force_constant_N_per_m": {"Mn": 92, "Ti": 348, "Te": 735, "O": 230}, "rms_displacement_along_one_axis_at_298_K_Å": {"Mn": 0.086, "Ti": 0.076, "Te": 0.062, "O": 0.079}, "rms_displacement_along_one_axis_at_0_K_Å": {"Mn": 0.046, "Ti": 0.041, "Te": 0.03, "O": 0.054}, "rms_displacement_by_axis_at_298_K_Å": {"Mn": {"c": 0.082, "perpendicular to c": 0.088}, "Ti": {"c": 0.094, "perpendicular to c": 0.065}, "Te": {"c": 0.069, "perpendicular to c": 0.059}, "O": {"c": 0.081, "perpendicular to c": 0.078}}}, "structure": {"cell": {"a": 5.12, "c": 9.267}, "sites": [["Mn", "2b", 0, 0, 0], ["Ti", "2c", "1/3", "2/3", 0.25], ["Te", "2d", "2/3", "1/3", 0.25], ["O", "12i", 0.0064, 0.3643, 0.6366]], "relaxed_in": "r²SCAN+U (U = 1.7 eV on Mn and 1.4 eV on Ti)", "starting_structure": "a calculated one from the Alexandria database"}, "ground_state": {"method": "r²SCAN+U", "program": "dft", "energy_above_hull_meV_per_atom": 30, "magnetic_order": "antiferromagnetic"}, "notes_on_the_results": {"notes": ["The zone's boundary is listed only where a wave doubles the cell. The softest mode there has 42% of its kinetic energy on Te, 30% on O, 15% on Ti and 12% on Mn, and moves the atoms mostly perpendicular to c.", "The forces are those of its calculated antiferromagnetic order at 0 K."]}, "run_times": {"this_property": ["r²SCAN+U single point, 48 runs (spin-polarised): from 11 s (18 atoms, 144 k-points) to 83 s (36 atoms, 72 k-points) on 16 vCPUs (AMD EPYC), summing to 38 min.", "PBEsol+U single point (18 atoms, 48 k-points, spin-polarised): 9 s on 4 vCPUs (AMD EPYC).", "PBEsol+U single point (18 atoms, 256 k-points, spin-polarised): 12 s on 16 vCPUs (AMD EPYC).", "PBEsol+U relaxation (18 atoms, 48 k-points, spin-polarised, 7 steps): 9 s on 16 vCPUs (AMD EPYC).", "PBEsol+U single point with band energies, 2 runs (18 atoms, 256 k-points, spin-polarised): 16 s (bands at 44 k-points) and 18 s (bands at 72 k-points) on 16 vCPUs (AMD EPYC).", "PBEsol+U DFPT permittivity and Born charges with their ground state (18 atoms, 75 k-points, further k-points of its own for the field's response, spin-polarised): 37 s on 16 vCPUs (AMD EPYC).", "phonopy, phonon spectrum and thermal properties from given force constants (18 atoms): 5 s on 4 vCPUs (AMD EPYC).", "phonopy, phonon density of states from given force constants (18 atoms): 3 s on 4 vCPUs (AMD EPYC).", "phonopy, phonon dispersion from given force constants (18 atoms): 1 s on 4 vCPUs (AMD EPYC).", "Together these used 11 vCPU-hours."]}}